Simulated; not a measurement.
{"formula": "LuSF", "space_group": "R-3m", "property": "lattice thermal conductivity", "of": {"temperature_K": 600}, "method": {"name": "the phonons' Boltzmann equation with three-phonon, four-phonon and isotope scattering, and wave-like tunnelling between branches, on forces from r²SCAN", "program": "The DFT code, phono3py 4.13 and FourPhonon 1.3, with our own scripts for the force constants", "known_error": "In our test of r²SCAN near 300 K on 7 crystals with such strongly damped phonons, it was typically a factor of 1.4 from the measured value, and mostly too low."}, "notes": ["The conductivity is a mean over directions, for the perfect lattice as it is at 0 K, whether or not that survives to this temperature.", "The force constants were fitted to the forces in 124 randomly displaced supercells, with Born charges found by perturbation theory with r²SCAN.", "The strongest bonds set the cubic forces' share, which says little of a loosely held atom.", "The carriers' medians are weighted by the heat that each mode carries, and that of the free path needn't be the product of the other two. These medians follow whichever modes still carry the heat, so more scattering can raise them.", "Branches are counted from the lowest at each wavevector.", "The phonons' mesh has 2,025 wavevectors, and a listed mode's share of the heat is that of all its equivalent wavevectors together. The modes nearest Γ also stand for the longer waves that the mesh misses, so their shares, and those of the lowest frequencies, depend on the mesh.", "Tunnelling between branches is in the conductivity, and is left out of the shares of the heat and of the medians.", "An element's sites are numbered in the order in which the structure lists them.", "Wavevectors q are in the reciprocal axes of the conventional cell.", "The remaining notes are on the crystal's structure and ground state.", "A real form can lie above another if it is made at high pressure or temperature. DFT can also misrank two forms, as r²SCAN puts rutile above anatase, and hcp Co above bcc.", "The gap in r²SCAN is typically 20 to 30% too narrow, by our tests."], "caution": "Some of these results are doubtful; see the notes after them.", "structure": {"cell": {"a": 3.913, "c": 24.841}, "sites": [["Lu", "3a", 0, 0, 0], ["Lu", "3b", 0, 0, 0.5], ["S", "6c", 0, 0, 0.1088], ["F", "6c", 0, 0, 0.3189]], "relaxed_in": "r²SCAN", "starting_structure": "a measured one from the Crystallography Open Database"}, "values": {"conductivity_W_per_m_K": 2.7, "conductivity_by_axis_W_per_m_K": {"a": 2.7, "b": 2.7, "c": 2.8}, "isotopically_pure_conductivity_W_per_m_K": 2.7, "conductivity_in_100_nm_grains_W_per_m_K": 2.1, "conductivity_by_axis_within_one_100_nm_grain_W_per_m_K": {"a": 2.3, "b": 2.3, "c": 1.9}, "frequency_below_which_heat_is_carried_in_100_nm_grains_cm-1": {"50%": 63, "90%": 135}, "percent_of_heat_by_the_lowest_three_branches_in_100_nm_grains": 57, "lattice_thermal_diffusivity_mm2_per_s": 1.2, "isochoric_heat_capacity_MJ_per_m3_K": 2.2, "heat_carriers": {"median_free_path_nm": 16, "median_speed_km_per_s": 2.2, "median_lifetime_ps": 5.9, "percent_of_heat_capacity_that_carries_half_the_heat": 1.4}, "frequency_below_which_heat_is_carried_cm-1": {"50%": 53, "90%": 122}, "percent_of_heat_by_frequency_cm-1": {"0 to 25": 19, "25 to 50": 27, "50 to 75": 22, "75 to 100": 15, "100 to 125": 8, "125 to 150": 3, "150 to 175": 0, "175 to 200": 1, "200 to 225": 1, "over 225": 4}, "percent_of_heat_by_branch": {"1": 27, "2": 20, "3": 16, "4": 15, "5": 9, "6": 6, "7 to 18": 6}, "modes_that_carry_the_most_heat": [{"branch": 1, "at": "q = (1/15, 0, 0)", "equivalent_wavevectors": 6, "frequency_cm-1": 14, "speed_km_per_s": 2.1, "lifetime_ps": 100, "percent_of_heat": 4.1}, {"branch": 3, "at": "q = (0, 0, 1/3)", "equivalent_wavevectors": 2, "frequency_cm-1": 23, "speed_km_per_s": 5.0, "lifetime_ps": 62, "percent_of_heat": 3.1}, {"branch": 2, "at": "q = (0, 0, 1/3)", "equivalent_wavevectors": 2, "frequency_cm-1": 9, "speed_km_per_s": 2.0, "lifetime_ps": 320, "percent_of_heat": 2.4}, {"branch": 1, "at": "q = (0, 0, 1/3)", "equivalent_wavevectors": 2, "frequency_cm-1": 9, "speed_km_per_s": 2.0, "lifetime_ps": 320, "percent_of_heat": 2.4}, {"branch": 3, "at": "q = (1/15, 0, 0)", "equivalent_wavevectors": 6, "frequency_cm-1": 32, "speed_km_per_s": 4.7, "lifetime_ps": 10, "percent_of_heat": 2.1}, {"branch": 3, "at": "q = (0, 1/15, 1/3)", "equivalent_wavevectors": 6, "frequency_cm-1": 37, "speed_km_per_s": 4.6, "lifetime_ps": 14, "percent_of_heat": 2.0}, {"branch": 3, "at": "q = (1/15, 0, 1/3)", "equivalent_wavevectors": 6, "frequency_cm-1": 34, "speed_km_per_s": 4.2, "lifetime_ps": 14, "percent_of_heat": 1.8}, {"branch": 2, "at": "q = (1/15, 0, 0)", "equivalent_wavevectors": 6, "frequency_cm-1": 18, "speed_km_per_s": 2.8, "lifetime_ps": 19, "percent_of_heat": 1.4}], "heat_capacity_weighted_anharmonic_linewidth_percent_of_frequency": 7.3, "cubic_forces_at_classical_thermal_displacements_percent_of_harmonic": 24, "four_phonon_percent_of_heat_carrying_phonons_scattering": 13, "tunnelling_percent_of_conductivity": 9}, "ground_state": {"method": "r²SCAN", "program": "dft", "energy_above_hull_meV_per_atom": 22, "magnetic_order": "none"}, "notes_on_the_results": {"notes": ["The conductivity would be 15% higher without four-phonon scattering, and unchanged in the relaxation-time approximation.", "Our own correction for the longest sound waves, which phono3py's mesh samples poorly, gives 8% of the conductivity.", "The grains' walls are taken to scatter every phonon. The conductivity in grains includes 0.24 W/(m K) of tunnelling, which was calculated again with the walls' scattering added to the modes' widths. The values by axis within one grain include tunnelling.", "Tunnelling isn't calculated again for the mean values without four-phonon scattering and with one isotope of each element, but is held at 0.26 W/(m K).", "By the fitted force constants, the lowest optical mode at Γ is 46 cm⁻¹, moving the atoms mostly perpendicular to c, with 86% of its kinetic energy on Lu (47% on Lu1 and 39% on Lu2); and the lowest mode of the waves that double the cell, at q = (0, 0, 3/2), is 34 cm⁻¹, moving the atoms mostly perpendicular to c, with 86% of its kinetic energy on Lu (86% on Lu1) and 14% on F. Under 40 cm⁻¹ the fit can be off by tens of cm⁻¹, and can hide a weak instability. A mode can be low because its atoms are heavy, so these shares needn't show which atom is held most loosely.", "At 600 K its phonons are strongly damped. Heat then also shifts their frequencies, which is left out, and can change the value by a third or more.", "A separate calculation of its harmonic spectrum, by frozen waves, found no imaginary mode at its own wavevectors.", "The remaining notes are on the crystal's structure and ground state.", "The crystal lies 22 meV per atom above another structure of this formula, one from our own calculations in space group Pnma."]}, "run_times": {"this_property": ["Drawing of randomly displaced supercells: 1 s on 4 vCPUs (Intel Xeon).", "r²SCAN single point, 128 runs: from 6 s (18 atoms, 2×2×2 k-mesh) to 26 s (24 atoms, 16 k-points) on 4 vCPUs, summing to 32 min.", "r²SCAN DFPT permittivity and Born charges with their ground state (6 atoms, 100 k-points, further k-points of its own for the field's response): 31 s on 4 vCPUs (Intel Xeon).", "phono3py and FourPhonon, phonon Boltzmann transport with three-phonon scattering and randomly sampled four-phonon processes, after a fit of force constants to given forces (6 atoms, 2,025 three-phonon q-points): 2.9 min on 16 vCPUs (AMD EPYC).", "Together these used 2.9 vCPU-hours."]}}